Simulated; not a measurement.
{"formula": "LuYO2(O2)", "space_group": "Cm", "property": "Pockels effect", "method": {"name": "r²SCAN perturbation theory for χ⁽²⁾, the Raman tensors, the Born charges and the vibrations at Γ, in a clamped cell at 0 K and at low optical frequency", "program": "The DFT code, with our own scripts for combining those by Veithen, Gonze and Ghosez's formula", "known_error": "In our tests on ten bulk crystals with gaps over 1.5 eV in r²SCAN, a main entry was typically 16% from the measured one and 0.6 to 1.3 times it, but three or four times off against films of AlN and GaN, and other entries were rougher."}, "notes": ["r is in Voigt's notation, with x along a, y along b and z normal to both. Symmetry gives the entries that aren't listed, and all change sign in the inverted crystal.", "Each largest value is over all polarisations of the light and directions of the field. The field's sense, which isn't given, is the one that makes r positive, and its parts' signs follow that.", "A field E changes the refractive index n by −n³rE/2.", "The electrons' and the ions' parts are given for the six largest entries only.", "The remaining notes are on the crystal's structure and ground state.", "The gap in r²SCAN is typically 20 to 30% too narrow, by our tests."], "structure": {"cell": {"a": 6.77, "b": 3.65, "c": 6.103, "beta": 96.04}, "sites": [["Lu", "2a", 0, 0, 0], ["Y", "2a", 0.3635, 0, 0.457], ["O", "2a", 0.0346, 0, 0.3693], ["O", "2a", 0.327, 0, 0.0773], ["O", "2a", 0.5872, 0, 0.7842], ["O", "2a", 0.7745, 0, 0.6817]], "relaxed_in": "r²SCAN", "starting_structure": "a calculated one from the Alexandria database"}, "values": {"largest_r_pm_per_V": 0.69, "largest_n3r_pm_per_V": 5.74, "largest_n3r_over_the_permittivity_along_the_field_pm_per_V": 0.52, "of_the_largest_r": {"light_polarised": "at θ = 24° from z and φ = 180° from x", "field": "along z", "electrons_part_pm_per_V": 0.2, "ions_part_pm_per_V": 0.49, "clamped_permittivity_along_the_field": 11.1, "vibrations_that_give_most": [{"frequency_cm-1": 307, "part_pm_per_V": 0.56, "kinetic_energy": "74% on O and 24% on Y"}, {"frequency_cm-1": 469, "part_pm_per_V": 0.25, "kinetic_energy": "99% on O"}, {"frequency_cm-1": 366, "part_pm_per_V": -0.23, "kinetic_energy": "99% on O"}]}, "r_pm_per_V": {"r33": -0.59, "r11": 0.26, "r13": -0.22, "r53": 0.21, "r42": 0.2, "r21": 0.1, "r51": 0.09, "r62": 0.07, "r31": 0.03, "r23": 0.02}, "electrons_parts_pm_per_V": {"r33": -0.16, "r11": 0.2, "r13": -0.15, "r53": 0.06, "r42": -0.02, "r21": -0.02}, "ions_parts_pm_per_V": {"r33": -0.43, "r11": 0.05, "r13": -0.07, "r53": 0.16, "r42": 0.22, "r21": 0.12}, "refractive_indices_for_light_polarised": {"along b": 1.925, "at θ = 27° from z and φ = 0° from x": 1.933, "at θ = 63° from z and φ = 180° from x": 2.078}}, "ground_state": {"method": "r²SCAN", "program": "dft", "energy_above_hull_meV_per_atom": 17, "magnetic_order": "none"}, "notes_on_the_results": {"notes": ["The electrons' response keeps r²SCAN's own gap, which is about 4.5 eV on its k-mesh, though a mesh can miss the band edges. The cell is clamped, as above its acoustic resonances, so the part that a piezoelectric strain adds is left out.", "The product n³r is largest for about the same light and field as r.", "The ratio of n³r to the clamped permittivity along the field is largest for about the same light and field as r."]}, "run_times": {"this_property": ["r²SCAN DFPT Raman tensors and χ⁽²⁾ with their ground state (6 atoms, 75 k-points, further k-points of its own for the field's response): 41 s on 16 vCPUs (AMD EPYC).", "r²SCAN DFPT Γ-point phonons, permittivity and Born charges with their ground state (6 atoms, 128 k-points, further k-points of its own for the field's response): 22 s on 4 vCPUs (Intel Xeon 6975P-C).", "Together these used 12 vCPU-minutes."]}}